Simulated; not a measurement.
{"formula": "La2Pt9In", "space_group": "Cmmm", "property": "relaxed structure and formation energy", "method": {"name": "r²SCAN", "program": "our DFT code", "known_error": "On alloys and other crystals with few anions or none in our tests, it missed measured formation enthalpies by 0.05 eV per atom and volumes by 1.5% on average. Its competing phases and elements may have used any of our builds. Put on one zero, their energies agreed within 0.13 meV per atom in nine of ten, but about one magnetic run in fifty ended in another state."}, "notes": ["A learned potential took the relaxation's first steps, and DFT finished it. No distortion of lower symmetry was looked for, except any that an order of spins or orbitals brings, so the crystal may be unstable against one.", "The values with spin–orbit coupling rest on a further run, with no atom moved. All the others leave it out. In our tests on six compounds, our DFT code and VASP differed by 0.01 eV per atom on average in the coupling's effect on the formation energy.", "The hull is built from a list of measured and predicted phases of these elements, in the same method. Most of those were relaxed by a learned potential and then loosely by DFT, which in a few left the potential's cell as it was.", "In our tests the cohesive energies of 22 transition metals missed by 0.4 eV per atom on average, and a compound carries its elements' errors in proportion.", "The states at the Fermi level are averaged over about 0.1 eV.", "A label such as Pt1 counts that element's sites, in the structure's order.", "The formation energy is relative to double hcp La, fcc Pt and tetragonal In.", "Our list of phases has no other structure of this formula, so none was compared."], "structure": {"cell": {"a": 5.463, "b": 9.4, "c": 8.937}, "sites": [["La", "4k", 0, 0, 0.2286], ["Pt", "2b", 0.5, 0, 0], ["Pt", "4e", 0.25, 0.25, 0], ["Pt", "4f", 0.25, 0.25, 0.5], ["Pt", "8n", 0, 0.328, 0.2501], ["In", "2c", 0.5, 0, 0.5]], "relaxed_in": "r²SCAN", "before_relaxation": {"source": "a guess, made by putting other elements into a known structure and scaling its cell", "space_group": "Cmmm", "cell": {"a": 5.56, "b": 9.455, "c": 8.846}, "sites": [["La", "4k", 0, 0, 0.2352], ["Pt", "2b", 0.5, 0, 0], ["Pt", "4e", 0.25, 0.25, 0], ["Pt", "4f", 0.25, 0.25, 0.5], ["Pt", "8n", 0, 0.3308, 0.2497], ["In", "2c", 0.5, 0, 0.5]]}}, "values": {"formation_energy_eV_per_atom": -0.872, "energy_above_hull_meV_per_atom": 0, "cohesive_energy_eV_per_atom": 5.99, "band_gap_eV": 0.0, "states_at_fermi_level_per_eV_per_atom": 0.51, "unenhanced_sommerfeld_coefficient_mJ_per_K2_per_mol_of_atoms": 1.2, "density_g_per_cm3": 15.54, "volume_Å3_per_atom": 19.12, "magnetic_order": "none", "formation_energy_with_spin_orbit_eV_per_atom": -0.84, "band_gap_with_spin_orbit_eV": 0.0, "states_at_fermi_level_with_spin_orbit_per_eV_per_atom": 0.54, "dimensions_of_bonding": 3, "is_polar": false, "nearest_neighbours_Å": {"Pt–In": 2.72, "Pt–Pt": 2.72, "La–Pt": 3.09}, "neighbours": {"La": "16 Pt at 3.09 to 3.64 Å and 2 In at 3.65 Å", "Pt1": "8 Pt (4 at 2.72 and 4 at 2.76 Å) and 4 La at 3.41 Å [icosahedron]", "Pt2": "8 Pt (6 at 2.72 and 2 at 2.73 Å) and 4 La at 3.40 Å [icosahedron]", "Pt3": "2 In at 2.72 Å, 6 Pt (4 at 2.72 and 2 at 2.73 Å) and 4 La at 3.64 Å [distorted icosahedron]", "Pt4": "8 Pt (5 at 2.72 to 2.76 and 3 at 3.10 to 3.23 Å), 1 In at 2.76 Å and 3 La (1 at 3.09 and 2 at 3.18 Å)", "In": "8 Pt (4 at 2.72 and 4 at 2.76 Å) and 4 La at 3.65 Å [distorted icosahedron]"}, "lowest_mixture_of_other_formulas": [{"formula": "LaPt5", "space_group": "P6/mmm", "share_of_atoms": 0.5, "formation_energy_eV_per_atom": -0.83, "structure_is_from": "the Materials Project"}, {"formula": "LaPt4In", "space_group": "F-43m", "share_of_atoms": 0.5, "formation_energy_eV_per_atom": -0.898, "structure_is_from": "the Materials Project"}], "energy_above_that_mixture_meV_per_atom": -8}, "notes_on_the_results": {"notes": ["No lower state came from starting with parallel spins."]}, "run_times": {"relaxation_and_ground_state": ["The learned potential PET-MAD, first guess at the structure, which DFT may not use (12 atoms): 17 s on 4 vCPUs (AMD EPYC).", "Our DFT code, r²SCAN single point, 5 runs (12 atoms): from 8 s (144 k-points, light settings) to 33 s (384 k-points) on 4 vCPUs (AMD EPYC), summing to 79 s.", "Our DFT code, r²SCAN relaxation (12 atoms, 180 k-points, 5 steps): 12 s on 16 vCPUs (AMD EPYC).", "Our DFT code, r²SCAN single point with band energies (12 atoms, 180 k-points, bands at 188 k-points): 14 s on 16 vCPUs (AMD EPYC).", "Our DFT code, r²SCAN single point with density of states (12 atoms, 108 k-points, 864-point k-mesh for the density of states): 16 s on 16 vCPUs (AMD EPYC).", "Our DFT code, r²SCAN+SOC single point with density of states (12 atoms, 108 k-points, 864-point k-mesh for the density of states): 36 s on 16 vCPUs (AMD EPYC).", "Together these used 27 vCPU-minutes."]}}